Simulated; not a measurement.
{"formula": "Mn2Co2NiPtAl2", "space_group": "P-4m2", "property": "orbital make-up of the electronic states", "method": {"name": "r²SCAN, with Löwdin's projections of the states", "program": "our DFT code", "known_error": "In our tests on 61 crystals, our DFT code and VASP agreed within 0.05 eV on a centre and 1 point on a share nine times in ten, but another choice of orbitals often changes a share by 10 to 60% of itself, and typically moves a centre by 0.1 eV, or by 0.3 for an early metal's d and 0.7 for a metal's p."}, "notes": ["Our DFT code projects the states on free atoms' orbitals, made orthogonal by Löwdin's method, and our own script averages over energy, so counts and shares are approximate.", "A shell's centre is the mean energy of the middle 80% of its filled states, over all its element's atoms, and its marks are the means around their 10% and 90% points. Its count includes its share of the bonds, so a formally empty shell has one too.", "Energies are from the Fermi level, and states are counted down to −12 eV, or −17 for Al 3p. A shell may have gaps between its marks, so its centre is a mean and needn't be a level. Weight in a distant band can pull a mark far out, and the centre too.", "Densities of states are of both spins, and are converged to about 5%, except beside narrow peaks and in dips. Those at the Fermi level are averaged over about 0.1 eV, so beside a steep edge they take in its tail.", "The rest of the states lies in shells that aren't named, such as most elements' outer s, or in no orbital, as between the atoms. Most metals' empty p shells aren't projected on, so their neighbours' counts and shares take in part of that weight.", "These states are calculated without spin–orbit coupling, which would split Pt 5d.", "The remaining notes are on the crystal's structure and ground state.", "r²SCAN puts the magnetic metals Cr, Fe and Co too low in energy beside many of their compounds, so one that has been made can seem unstable, most of all where that element is among its competing phases.", "r²SCAN can give a metal moments that are too large, or that the real one lacks, and can choose the wrong order."], "structure": {"cell": {"a": 4.127, "c": 5.878}, "sites": [["Mn", "2g", 0, 0.5, 0.2367], ["Co", "1a", 0, 0, 0], ["Co", "1c", 0.5, 0.5, 0.5], ["Ni", "1b", 0.5, 0.5, 0], ["Pt", "1d", 0, 0, 0.5], ["Al", "2g", 0, 0.5, 0.7569]], "relaxed_in": "r²SCAN", "starting_structure": "a calculated one from the Open Quantum Materials Database"}, "values": {"filled_shells": {"Mn 3d": {"electrons_per_atom": 5.7, "centre_eV": -2.52, "lower_mark_eV": -4.8, "upper_mark_eV": -0.9}, "Co 3d": {"electrons_per_atom": 7.9, "centre_eV": -1.93, "lower_mark_eV": -4.0, "upper_mark_eV": -0.8}, "Ni 3d": {"electrons_per_atom": 8.8, "centre_eV": -2.47, "lower_mark_eV": -3.9, "upper_mark_eV": -1.3}, "Pt 5d": {"electrons_per_atom": 9.0, "centre_eV": -4.36, "lower_mark_eV": -6.0, "upper_mark_eV": -1.8}, "Al 3p": {"electrons_per_atom": 2.7, "centre_eV": -3.84, "lower_mark_eV": -6.8, "upper_mark_eV": -1.0}}, "states_at_the_fermi_level_per_eV_per_atom": 0.21, "mean_states_per_eV_per_atom_in_ranges_from_the_fermi_level": {"−1.5 to 0 eV": 1.04, "−0.3 to 0 eV": 0.25, "0 to 0.3 eV": 0.19, "0 to 1.5 eV": 0.33}, "shares_at_the_fermi_level_percent": {"Al 3p": 23, "Mn 3d": 23, "Co 3d": 21, "Pt 5d": 8, "Ni 3d": 6, "the rest": 20}, "states_at_the_fermi_level_per_eV_per_atom_of_its_element": {"Mn 3d": 0.19, "Co 3d": 0.18, "Ni 3d": 0.1, "Pt 5d": 0.13, "Al 3p": 0.2}}, "ground_state": {"method": "r²SCAN", "program": "our DFT code", "energy_above_hull_meV_per_atom": 8, "magnetic_order": "ferromagnetic"}, "notes_on_the_results": {"notes": ["Within 1.5 eV of the Fermi level the density of states, per eV and atom and averaged over about 0.1 eV, is highest (1.99) at −1.30 eV. It stays above half of that from −2.78 to −0.68 eV, which reaches beyond those 1.5 eV. Within 1.5 eV of the Fermi level it is lowest (0.16) at +0.45 eV."]}, "run_times": {"this_property": ["Our DFT code, r²SCAN single point with density of states (8 atoms, 486 k-points, 2,816-point k-mesh for the density of states, spin-polarised): 49 s on 16 vCPUs (AMD EPYC)."]}}